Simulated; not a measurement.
{"formula": "Li6NiFe(CO3)2(PO4)2", "space_group": "Pm", "property": "magnetic ordering temperature, exchange couplings and magnons", "method": {"name": "r²SCAN+U (U = 2.4 eV on Ni and 2.5 eV on Fe) fit to collinear orders' energies, with a classical Monte Carlo", "program": "The DFT code and UppASD 6.0.2", "known_error": "On oxides and fluorides with a U it was mostly too low, and came within a quarter of the measured ordering temperature for 7 of 9 in our first test but only 1 of 11 in a second, where it gave 0.1 to 2 times the measured one, and it was far too high for a ferromagnetic iodide."}, "notes": ["These values belong to the calculated collinear order, which may well not be the real one, and another order would have others.", "The couplings are from the energies of collinear orders, with the relaxed crystal held. 16 runs were made, in cells of up to 52 atoms. The k-meshes have 18 to 36 points.", "The Curie–Weiss temperature is much rougher than an ordering temperature, and can have the wrong sign where couplings compete.", "A coupling's neighbours are the number of such pairs that an atom of its first site has, on average.", "With a U the couplings and magnons may still be too strong. Classical spins order too low, which can hide that in the temperature.", "The remaining notes are on the crystal's structure and ground state.", "In our tests on oxides, the gap in r²SCAN with a U missed measured ones by 0.5 eV on average, and was about as often too wide as too narrow.", "r²SCAN+U can choose the wrong magnetic order, or give one to a crystal that really has none."], "caution": "Some of these results are doubtful; see the notes after them.", "values": {"neel_temperature_K": null, "mean_field_temperature_K": 17, "curie_weiss_temperature_K": -13, "model_keeps_the_order": null, "magnon_bandwidth_meV": null, "mean_spins_with_what_they_induce_μB": {"Ni": 2.0, "Fe": 4.0}, "chief_couplings": [{"pair": "Ni–Fe", "distance_Å": 4.87, "neighbours": 2, "spins": "half opposed", "J_meV": -0.01}, {"pair": "Ni–Fe", "distance_Å": 4.94, "neighbours": 2, "spins": "half opposed", "J_meV": -0.19}, {"pair": "Ni–Fe", "distance_Å": 6.55, "neighbours": 2, "spins": "half opposed", "J_meV": 0.0}, {"pair": "Ni–Ni", "distance_Å": 4.93, "neighbours": 2, "spins": "parallel", "J_meV": 0.02}, {"pair": "Ni–Ni", "distance_Å": 6.34, "neighbours": 2, "spins": "opposed", "J_meV": -2.14}, {"pair": "Fe–Fe", "distance_Å": 4.93, "neighbours": 2, "spins": "parallel", "J_meV": 0.01}, {"pair": "Fe–Fe", "distance_Å": 6.34, "neighbours": 2, "spins": "opposed", "J_meV": -1.3}]}, "structure": {"cell": {"a": 4.929, "b": 6.343, "c": 8.403, "beta": 96.29}, "sites": [["Li", "1a", 0, 0, 0], ["Li", "1b", 0.4053, 0.5, 0.2075], ["Li", "2c", 0.4736, 0.2392, 0.8312], ["Li", "2c", 0.9386, 0.2677, 0.377], ["Ni", "1a", 0.4135, 0, 0.4337], ["Fe", "1b", 0.992, 0.5, 0.771], ["C", "1a", 0.5278, 0, 0.1457], ["C", "1b", 0.8731, 0.5, 0.0672], ["P", "1a", 0.9368, 0, 0.6904], ["P", "1b", 0.476, 0.5, 0.5119], ["O", "1a", 0.0455, 0, 0.5278], ["O", "1a", 0.2771, 0, 0.1729], ["O", "1a", 0.599, 0, 0.003], ["O", "1a", 0.6211, 0, 0.6659], ["O", "1a", 0.7097, 0, 0.2694], ["O", "1b", 0.123, 0.5, 0.0395], ["O", "1b", 0.3777, 0.5, 0.6775], ["O", "1b", 0.6873, 0.5, 0.9454], ["O", "1b", 0.7924, 0.5, 0.5314], ["O", "1b", 0.8048, 0.5, 0.2101], ["O", "2c", 0.0417, 0.1876, 0.7979], ["O", "2c", 0.3662, 0.3114, 0.4076]], "relaxed_in": "r²SCAN+U (U = 2.4 eV on Ni and 2.5 eV on Fe)", "starting_structure": "a calculated one from the Materials Project"}, "ground_state": {"method": "r²SCAN+U", "program": "dft", "energy_above_hull_meV_per_atom": 52, "magnetic_order": "antiferromagnetic"}, "notes_on_the_results": {"notes": ["They are fitted to E = −Σ J e·e over pairs of unit vectors, so a positive J favours parallel spins. There are 7 couplings, out to 6.5 Å, which take in those of longer bonds. The fit misses the energies by 0.00 meV per spin, where those energies span 3.7 meV per spin.", "All of one atom's couplings add up to: Ni +4.33, Fe +2.64 meV. In such a sum each counts as positive where it favours this order. In the model, parallel spins lie 3.6 meV per spin above this order, with the structure held.", "Cooled in UppASD, the model ends in a spiral or canted state, under 0.01 meV per spin below this order. That gain is 0.1% of the cooled state's energy. In that state the Ni–Fe pairs at 4.94 Å that are parallel in this order have a mean cosine of −0.04, and the Ni–Fe pairs at 4.94 Å that are opposed in this order have a mean cosine of −0.03. The gain is under twice what the fit misses its own energies by, so it doesn't show which state is really lower.", "In a classical Monte Carlo (UppASD) the cooled state orders at 1.2 K, against 17 K in mean field. Since that state isn't the collinear order that was calculated, only the mean-field figure, which is nearly the same for both, is given as a value. Its couplings of over a twentieth of the strongest join the spins only into chains. The Monte Carlo's figure then rests on what little holds the order together, and on the shape of the sample that was simulated, so it isn't given as a value. Whether and where the real crystal orders would also depend on quantum fluctuations and on the anisotropy, which is left out.", "With the same couplings, quantum spins that all had one S would have mean-field and Curie–Weiss temperatures (S + 1)/S times as large as these classical ones. But the model's moments differ in size, and if the real spins do too, no such factor holds."]}, "run_times": {"this_property": ["r²SCAN+U single point, 14 runs (52 atoms, spin-polarised): from 13 s (18 k-points) to 43 s (24 k-points) on 16 vCPUs, summing to 7.2 min.", "r²SCAN+U single point, 2 runs (26 atoms, 36 k-points, spin-polarised): 51 s each on 4 vCPUs (Intel Xeon).", "UppASD, classical Heisenberg Monte Carlo temperature scan with the model's ground state and spin waves (4 spins and 20 couplings per cell, supercells of some thousands of spins): 65 s on 16 vCPUs (AMD EPYC).", "Together these used 2.3 vCPU-hours."]}}